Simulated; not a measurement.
{"formula": "NaBiWO4(SO4)", "space_group": "I-4", "property": "effective masses", "method": {"name": "r²SCAN without spin–orbit coupling or phonons, as the bare bands' conductivity masses, averaged over each edge's carriers at 300 K", "program": "The DFT code and BoltzTraP2 26.3.1", "known_error": "Without spin–orbit coupling, masses in compounds of Tl, Pb, Bi, Po or At can be far off, and in our tests on two lead chalcogenides were about four times the measured ones or more."}, "notes": ["A carrier's mass is the harmonic mean over directions.", "The distance to the next band is the least at one k-point, among the states within 0.1 eV of the edge.", "Spin–orbit coupling on its heavy atoms can change the masses markedly.", "Coordinates of k are in the reciprocal axes of the conventional cell.", "The remaining notes are on the crystal's structure and ground state.", "With spin–orbit coupling a gap in r²SCAN is usually too narrow, so it needn't be nearer the real one than the gap without."], "structure": {"cell": {"a": 5.109, "c": 11.637}, "sites": [["Na", "2a", 0, 0, 0], ["Bi", "2c", 0, 0.5, 0.25], ["W", "2b", 0, 0, 0.5], ["S", "2d", 0, 0.5, 0.75], ["O", "8g", 0.1296, 0.2624, 0.4165], ["O", "8g", 0.133, 0.7001, 0.8224]], "relaxed_in": "r²SCAN", "starting_structure": "a calculated one from the Open Quantum Materials Database"}, "values": {"electron_mass_mₑ": 1.6, "electron_masses_by_direction_mₑ": {"in the ab plane": 1.1, "along c": 9.4}, "electron_density_of_states_mass_mₑ": 8.0, "effective_density_of_conduction_states_at_300_K_per_cm3": 5.7e+20, "conduction_bottom_at": "near k = (0.44, 0.1, 0)", "distance_to_the_next_conduction_band_eV": 0.32, "hole_mass_mₑ": 1.6, "hole_masses_by_direction_mₑ": {"in the ab plane": 1.2, "along c": 4.4}, "hole_density_of_states_mass_mₑ": 4.0, "effective_density_of_valence_states_at_300_K_per_cm3": 2e+20, "valence_top_at": "zone-boundary point k = (0.5, 0, 0.5)", "distance_to_the_next_valence_band_eV": 0.23}, "ground_state": {"method": "r²SCAN", "program": "dft", "energy_above_hull_meV_per_atom": 20, "magnetic_order": "none"}, "notes_on_the_results": {"notes": ["The conduction band comes within 0.02 eV of its bottom at the zone-boundary point k = (0.5, 0, 0.5) too.", "The remaining notes are on the crystal's structure and ground state.", "Without spin–orbit coupling, a wide gap in r²SCAN of an oxide of Bi is typically within about 10% of the measured edge of absorption."]}, "run_times": {"this_property": ["r²SCAN single point with band energies, 2 runs (12 atoms, 75 k-points): 10 s (bands at 1 k-point) and 24 s (bands at 67 k-points) on 4 vCPUs (Intel Xeon).", "r²SCAN single point with band energies, 4 runs (12 atoms, 75 k-points): from 9 s (bands at 248 k-points) to 22 s (bands at 320 k-points) on 16 vCPUs, summing to 68 s.", "BoltzTraP2, band interpolation and Boltzmann transport (12 atoms, 5 bands, 557 irreducible k-points): 7 s on 4 vCPUs (AMD EPYC).", "Together these used 21 vCPU-minutes."]}}